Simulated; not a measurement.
{"formula": "Sr3Ac2N4", "space_group": "C2/m", "property": "electric field gradients and quadrupole couplings", "method": {"name": "r²SCAN", "program": "dft", "known_error": "In our tests on 74 crystals, 83 quadrupole couplings of various elements lay typically 10% from the measured ones, and within 25% four times in five, though small ones can be far off."}, "notes": ["The gradients are for atoms at rest. Vzz is the tensor's principal value of largest size. A coupling is the size of eQVzz/h, for the isotope's tabulated quadrupole moment Q (Stone, IAEA, INDC(NDS)-0833, 2021). A site's number counts its element's sites in the structure's order.", "We haven't compared a gradient at Ac with measurement, so the known error doesn't cover it.", "The values leave out spin–orbit coupling."], "caution": "Some of these results are doubtful; see the notes after them.", "structure": {"cell": {"a": 12.695, "b": 3.802, "c": 9.525, "beta": 119.05}, "sites": [["Sr", "2a", 0, 0, 0], ["Sr", "4i", 0.2147, 0, 0.8302], ["Ac", "4i", 0.3993, 0, 0.6239], ["N", "4i", 0.1931, 0, 0.316], ["N", "4i", 0.4051, 0, 0.1181]], "relaxed_in": "r²SCAN", "starting_structure": "a calculated one from the Alexandria database"}, "values": {"sites": {"Sr1": {"Vzz_1e21_V_per_m2": 5.27, "asymmetry": 0.75, "isotope": "87Sr", "quadrupole_coupling_size_MHz": 38.9, "highest_NQR_line_MHz": 6.18}, "Sr2": {"Vzz_1e21_V_per_m2": 8.82, "asymmetry": 0.04, "isotope": "87Sr", "quadrupole_coupling_size_MHz": 65.0, "highest_NQR_line_MHz": 10.8}, "Ac": {"Vzz_1e21_V_per_m2": -80.5, "asymmetry": 0.35}, "N1": {"Vzz_1e21_V_per_m2": -0.93, "asymmetry": 0.35, "Vzz_axis": "at 85° to its shortest bond (to Ac)", "isotope": "14N", "quadrupole_coupling_size_MHz": 0.459, "highest_NQR_line_MHz": 0.384}, "N2": {"Vzz_1e21_V_per_m2": -1.48, "asymmetry": 0.87, "Vzz_axis": "towards a neighbouring Ac", "isotope": "14N", "quadrupole_coupling_size_MHz": 0.73, "highest_NQR_line_MHz": 0.706}}}, "ground_state": {"method": "r²SCAN", "program": "dft", "energy_above_hull_meV_per_atom": 49, "magnetic_order": "none"}, "notes_on_the_results": {"notes": ["By Löwdin's projections, N1's p orbital along the axis of Vzz holds 1.39 electrons, and the two across it 1.32 each on average; N2's p orbital along the axis of Vzz holds 1.40 electrons, and the two across it 1.37 each on average. These counts move charge from anions to cations, so they compare only between sites with like neighbours, and to about 0.03 electron. In our tests an imbalance of under 0.2 electron followed the gradient poorly.", "At Sr1, Sr2 and Ac, a coarser mesh of k-points may change the gradient by up to a quarter, or by 0.04 × 10²¹ V/m² where it is small.", "Where the asymmetry is near 1, Vzz's sign and axis say little.", "The remaining notes are on the crystal's structure and ground state.", "The ground state's bands, in r²SCAN, touch or overlap only slightly, and that functional can close a real gap.", "Spin–orbit coupling takes the ground state's density of states at the Fermi level from 0.18 to 0.07 per eV per atom."]}, "run_times": {"this_property": ["r²SCAN single point with electric field gradients, 2 runs (9 atoms): 26 s (960 k-points) and 30 s (2,100 k-points) on 16 vCPUs.", "r²SCAN single point (9 atoms, 480 k-points): 26 s on 16 vCPUs (Intel Xeon).", "Together these used 22 vCPU-minutes."]}}